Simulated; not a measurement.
{"formula": "Cs2PtBr4Cl2", "space_group": "I4/mmm", "property": "orbital make-up of the electronic states", "method": {"name": "r²SCAN+rVV10, with Löwdin's projections of the states", "program": "our DFT code", "known_error": "In our tests on 61 crystals, our DFT code and VASP agreed within 0.05 eV on a centre and 1 point on a share nine times in ten, but another choice of orbitals often changes a share by 10 to 60% of itself, and typically moves a centre by 0.1 eV, or by 0.3 for an early metal's d and 0.7 for a metal's p."}, "notes": ["Our DFT code projects the states on free atoms' orbitals, made orthogonal by Löwdin's method, and our own script averages over energy, so counts and shares are approximate.", "A shell's centre is the mean energy of the middle 80% of its filled states, over all its element's atoms, and its marks are the means around their 10% and 90% points. Its count includes its share of the bonds, so a formally empty shell has one too.", "Energies are from the valence-band top, and states are counted down to −12 eV, or −17 for Cs 5p, Br 4p and Cl 3p. A shell may have gaps between its marks, so its centre is a mean and needn't be a level. Weight in a distant band can pull a mark far out, and the centre too.", "The shares of the highest filled and the lowest empty state are means over any states that are degenerate with them. Those within 0.3 eV can differ, since a flatter band nearby can outweigh that state.", "The rest of the states lies in shells that aren't named, such as most elements' outer s, or in no orbital, as between the atoms. Most metals' empty p shells aren't projected on, so their neighbours' counts and shares take in part of that weight.", "The empty d shell of Cs isn't projected on, so the other atoms' shares take in part of that weight.", "These states are calculated without spin–orbit coupling, which would split Br 4p, Cs 5p and Pt 5d.", "The remaining notes are on the crystal's structure and ground state.", "In our tests on compounds of Rh, Ir, Pd, Pt or Au with oxygen or a halogen, the gap in r²SCAN+rVV10 was typically 30 to 50% narrower than HSE06's, which may itself be too wide."], "structure": {"cell": {"a": 7.323, "c": 10.646}, "sites": [["Cs", "4d", 0, 0.5, 0.25], ["Pt", "2a", 0, 0, 0], ["Br", "8h", 0.2402, 0.2402, 0], ["Cl", "4e", 0, 0, 0.2201]], "relaxed_in": "r²SCAN+rVV10", "starting_structure": "a calculated one from the Alexandria database"}, "values": {"filled_shells": {"Cs 5p": {"electrons_per_atom": 6.0, "centre_eV": -6.42, "lower_mark_eV": -6.5, "upper_mark_eV": -6.0}, "Pt 5d": {"electrons_per_atom": 8.2, "centre_eV": -3.42, "lower_mark_eV": -4.8, "upper_mark_eV": -0.6}, "Br 4p": {"electrons_per_atom": 5.4, "centre_eV": -1.53, "lower_mark_eV": -4.2, "upper_mark_eV": -0.4}, "Cl 3p": {"electrons_per_atom": 5.5, "centre_eV": -2.07, "lower_mark_eV": -4.6, "upper_mark_eV": -0.7}}, "shares_within_0.3_eV_of_the_valence_band_top_percent": {"Br 4p": 92, "Pt 5d": 7, "the rest": 1}, "shares_within_0.3_eV_of_the_conduction_band_bottom_percent": {"Br 4p": 49, "Pt 5d": 38, "Cl 3p": 7, "the rest": 6}, "shares_of_the_highest_filled_state_percent": {"Br 4p": 100}, "shares_of_the_lowest_empty_state_percent": {"Br 4p": 51, "Pt 5d": 39, "Cl 3p": 4, "the rest": 7}}, "ground_state": {"method": "r²SCAN+rVV10", "program": "our DFT code", "energy_above_hull_meV_per_atom": 4, "magnetic_order": "none"}, "notes_on_the_results": {"notes": ["The highest energy at which Cs 5p holds most of the states is −6.28 eV, and the next band begins 1.00 eV above that."]}, "run_times": {"this_property": ["Our DFT code, r²SCAN+rVV10 single point with density of states (9 atoms, 5×5×5 k-mesh, 11×11×11 k-mesh for the density of states): 15 s on 16 vCPUs (Intel Xeon)."]}}